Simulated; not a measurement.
{"formula": "Zr2Ni2Zn3", "space_group": "C2/m", "property": "optical response and colour of a metal", "method": {"name": "r²SCAN", "program": "dft", "known_error": "In our tests on 21 metals, its reflectance near 633 nm missed the measured one by 4 percentage points in the median, but by 19 to 28 in copper, TiN and AuAl₂, and in an earlier test by 38 in VN."}, "notes": ["The spectrum is that of independent particles, without local fields or spin–orbit coupling. The free electrons' damping isn't calculated, but taken as 0.1 eV. The transitions between bands are smeared by 0.1 eV, and their lifetimes, which would smooth peaks and dips, are left out.", "A reflectance is a flat surface's at normal incidence, and the colour is that of its mirror reflection in daylight. They and ε are means over polarisations. The film is free-standing and has that mean ε, and the sunlight is AM1.5G. The sphere is far smaller than the wavelength, and a value for a range is a mean over photon energy.", "The lowest plasmon is taken as the first energy at which ε₁ rises through zero with an ε₂ under 2, or under 5 if that zero is sharp. The strongest peak of energy loss can lie far higher. Over 8 eV ε₁ often grazes zero, so the plasmon can be many eV wide, and another zero could have counted. Its energy hasn't been tested against measurement."], "structure": {"cell": {"a": 8.91, "b": 4.073, "c": 6.289, "beta": 111.35}, "sites": [["Zr", "4i", 0.3565, 0, 0.2231], ["Ni", "4i", 0.3548, 0, 0.8037], ["Zn", "2a", 0, 0, 0], ["Zn", "4i", 0.1233, 0, 0.4388]], "relaxed_in": "r²SCAN", "starting_structure": "a guess, made by putting other elements into another crystal's structure, and relaxing or resizing it with learned potentials"}, "values": {"unscreened_plasma_energy_of_free_electrons_eV": 3.74, "least_unscreened_plasma_energy_over_polarisations_eV": 2.95, "polarisation_of_plasmon_and_onset": "in the direction in which the crystal conducts best", "lowest_plasmon_eV": 14.74, "interband_onset_eV": null, "reflectance_percent": {"450 nm": 51, "550 nm": 50, "633 nm": 55, "650 nm": 56}, "permittivity_at_633_nm": {"ε1": -2.7, "ε2": 18}, "interband_ε2": {"0.5 eV": 62, "0.75 eV": 52, "1 eV": 36, "1.25 eV": 31, "1.5 eV": 28, "2 eV": 17, "3 eV": 15, "5 eV": 8.5}, "plasmonic_quality_−ε1/ε2_at_633_nm": 0.15, "colour_CIELAB": {"L*": 76, "a*": 3, "b*": 0, "C*": 3}, "sunlight_absorbed_by_an_opaque_piece_percent": 42, "daylight_through_a_10_nm_film_percent": 26, "width_of_hyperbolic_range_eV": 0.0, "absorption_of_a_small_sphere_in_water_um2_per_um3": {"400 to 700 nm": 15, "700 to 1350 nm": 5.2}, "mean_interband_ε2_from_800_to_2500_nm": 40}, "ground_state": {"method": "r²SCAN", "program": "dft", "energy_above_hull_meV_per_atom": 0, "magnetic_order": "none"}, "notes_on_the_results": {"notes": ["The free electrons' plasma energy is 3.74 eV (4.6 along b, 3.4 at 7° from c and 3.0 nearly perpendicular to the bc plane). The plasmon is given for light polarised in the direction in which the crystal conducts best. That polarisation's ε₁ first rises through zero at 2.16 eV, but with an ε₂ of 12 that is too damped to count as a plasmon. The lowest zero that is sharp, or has little loss, is the plasmon at 14.74 eV.", "For light polarised in the direction in which the crystal conducts best, the ε₂ of the transitions between bands is already over 1 at 0.3 eV, the lowest energy that is looked at, so no onset is given. A clear window, in which it stays under 1 just above the plasmon, is looked for only where the plasmon lies under 5 eV.", "At 633 nm, by axis, ε is −7.3 + 23i at 47° from c, −3.2 + 14i along b and 2.3 + 18i at 26° from a. Depending on the polarisation, the reflectance runs from 49 to 61%, a contrast of 12 points.", "The absorption of a small sphere of it in water has no strong, clear peak between 0.5 and 5 eV, but rises to 59 μm² per μm³ by 5 eV. The sphere's plasmon needs ε₁ near −3.5 and a small ε₂.", "From 0.35 eV to 3.44 eV, ε₁ is negative for one polarisation and positive for another, and that is the widest of several such stretches. But to count as hyperbolic it has to be larger in size than ε₂ in both, and no such range is 0.05 eV wide. Within that stretch it comes nearest at 2.09 eV, where ε is −6.2 + 21i at 55° from a and 4.9 + 16i at 34° from c."]}, "run_times": {"this_property": ["r²SCAN single point with independent-particle optics (7 atoms, 576 k-points, 53 empty bands, k·p interpolation between the k-points): 49 min on 4 vCPUs (AMD EPYC)."]}}